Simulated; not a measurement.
{"film": "amorphous InGaZnO₄ of low density (5.24 g/cm³)", "defect": "one H in an oxygen vacancy", "method": "Plane-wave PAW DFT in VASP 6.6.1, with the potentials In_d, Ga_d_GW, Zn, O and H, at 450 eV, in a periodic amorphous cell of about 72 metal atoms, made self-consistent at the one k-point (¼, ¼, ¼). Each run begins with a rough one in PBEsol, which in a charged cell gives a BRMIX warning, as it starts from neutral atoms. Every run is a single point at a structure that r²SCAN relaxed in our DFT code, in a cell that a learned potential had quenched. A defect's structure is a minimum from a search about one site. It needn't be the lowest there, nor its charge the stable one. The cell has one defect for about 100 O, and a uniform background cancels any charge. Its O are matched to the perfect film's by the least movement, which also names any vacant site, and a distance from the defect is from the nearest of that site and its H. r²SCAN and LAK are meta-GGAs, and HSE06 is a screened hybrid. A quadrupole coupling, as NMR sees it, is C_Q = eQV_zz/h, where V_zz is the largest principal value in size of the electric field gradient at the nucleus, with the atoms at rest and no spin. η is that tensor's asymmetry, from 0 to 1, and near 1 the sign of C_Q means little. Q is 2.85783 for ²H, −25.58 for ¹⁷O, 772 for ¹¹⁵In, 107 for ⁷¹Ga and 122 for ⁶⁷Zn, in mb (Pyykkö, Mol. Phys. 116, 1328, 2018), the last good to 8%. The cores are frozen, so their polarisation is left out. The atoms described are any H, any hydroxyl's O, the nearest metal to any H on metal and, where electrons are trapped, the nearby metal or pair of metals whose spheres gain most s electrons in r²SCAN. Beside an H, those must also match the metals that hold the electrons in our DFT code. If that leaves no O or no metal, the most changed one is added, which is that within 4 Å whose 1s level the defect moves most, up or down. In, Ga and Zn count as bonded to O within 2.65, 2.35 and 2.5 Å, and to H within 2.45, 2.2 and 2.25, and H to O within 1.3.", "film's_making": "The film is modelled by 8 cubic, periodic and stoichiometric cells of 168 atoms, with no surface and no hydrogen of their own. A learned potential cooled each from a melt, at 10 K/ps from 1,900 to 700 K, in a swollen box that it then released, which left it less dense, with wider voids. r²SCAN relaxed the cells to zero pressure, though a cube keeps a shear stress of about 1 GPa, and aged them: it put a vacancy (neutral, and +2) or a proton at each O, or a hydride beside each metal atom, relaxed, undid that and relaxed again, and kept any form that was over 0.04 eV lower with no O–O or metal–metal bond. A wider search can still find lower ones. A sputtered or ALD film isn't made so, and its structure may differ.", "known_errors": "Against PySCF's r²SCAN with all electrons in 11 small molecules, the gradients at In, Ga and Zn were on average 10 to 12% too small with the usual potentials, and 2 to 4% with semicore ones, which free the next s and p shells. With either they were about 4% too small at O, and 3% too large at H. In four cells of amorphous InGaZnO₄, semicore potentials raised In's by 10%, Ga's by 9% and Zn's by 4%. No value here is corrected for that. In five defects' cells with the usual potentials, a cutoff of 600 eV or four k-points moved an element's in r²SCAN by under 1% on average. No larger cell was tried, and no second code has repeated a film.", "lab_check": "Against seven measured couplings of Zn, Ga and O in crystalline oxides and hydroxides, r²SCAN's median miss was 20%, which misses our bar of 15%, LAK's 20% and HSE06's 18%. r²SCAN's were 20 to 26% too small at three Ga, 43% at the one Zn, and up to 17% too large at three O. With semicore potentials, which we tried afterwards, its median miss was 18%. We found none at In or H, or in a film.", "series": "Quadrupole couplings: single H atoms in oxygen vacancies in amorphous InGaZnO₄ of low density (5.24 g/cm³)", "cell": {"name": "cell 3, site 140", "atoms_with_no_defect": "In24 Ga24 Zn24 O96", "side_Å": 13.47, "film's_density_g/cm³": 5.24}, "charge": "+1", "hydrogen_is": "H on metal", "metals_about_the_vacant_site_in_the_perfect_film": "Ga2Zn", "atoms_within_4_Å_of_the_defect_or_described_below,_by_their_numbers_in_this_cell,_xyz_in_Å": "the vacant site: 0.20 -0.54 0.07; H 167: 0.00 0.00 0.00; Ga 34: -0.81 0.16 1.36; Zn 70: 1.88 0.55 -0.28; O 158: 2.49 -0.71 1.12; Ga 46: 1.92 -2.47 0.86; O 133: -1.46 -1.42 2.07; O 117: 0.43 0.90 2.66; O 140: -2.20 1.36 1.44; O 159: 1.77 -2.87 -0.86; O 105: 2.26 -0.05 -2.05; O 93: 2.01 2.31 0.28; Zn 49: 1.56 -1.73 -2.43; O 144: 0.97 -3.06 2.31; Zn 51: 2.16 -0.07 3.04; Zn 57: 1.20 2.82 1.93", "about_this_form": ["A wider search in r²SCAN has since found a lower form at this site and charge."], "nuclei": [{"nucleus": "²H of atom 167", "is": "an H on metal", "neighbours_(and_how_many_O_each_metal_has)": "Ga at 1.59 Å (3 O), Zn at 1.98 Å (3 O); nearest O at 2.82 and 2.84 Å", "C_Q_MHz": {"r²SCAN": 0.071, "LAK": 0.074, "HSE06": 0.072}, "η": {"r²SCAN": 0.18, "LAK": 0.18, "HSE06": 0.19}}, {"nucleus": "¹⁷O of atom 159", "is": "the most changed O within 4 Å", "neighbours_(and_how_many_O_each_metal_has)": "Ga at 1.77 Å (4 O), Zn at 1.96 Å (4 O), Zn at 1.97 Å (4 O)", "from_the_defect_Å": 2.96, "in_the_perfect_film": "Ga at 1.80 Å (4 O), Zn at 1.92 Å (4 O), Zn at 1.95 Å (4 O)", "moved_from_there_Å": 0.1, "in_the_perfect_film_in_r²SCAN": {"C_Q_MHz": -3.62, "η": 0.97}, "C_Q_MHz": {"r²SCAN": -4.59, "LAK": -4.33, "HSE06": -4.73}, "η": {"r²SCAN": 0.96, "LAK": 0.97, "HSE06": 0.95}}, {"nucleus": "⁷¹Ga of atom 34", "is": "the nearest metal to an H on metal", "neighbours": "O at 1.83, 1.85 and 1.94 Å; H at 1.59 Å; nearest metal Ga at 3.02 Å", "from_the_defect_Å": 1.59, "in_the_perfect_film": "O at 1.82, 1.82, 1.85 and 1.95 Å; nearest metal Ga at 3.03 Å", "moved_from_there_Å": 0.1, "in_the_perfect_film_in_r²SCAN": {"C_Q_MHz": -18.3, "η": 0.99}, "C_Q_MHz": {"r²SCAN": 16.7, "LAK": 16.6, "HSE06": 17.2}, "η": {"r²SCAN": 0.84, "LAK": 0.83, "HSE06": 0.82}}], "other_atoms_within_4_Å": {"columns": "the atom (and its neighbours), its distance from the defect in Å, C_Q in MHz in the perfect film in r²SCAN, the same here in r²SCAN, LAK and HSE06, and η here in r²SCAN", "rows": ["Zn 70 (3 O and 1 H, was 4 O) 1.98 25.7 36.3 36.8 36.9 0.54", "O 158 (InGaZn2) 2.53 1.56 1.03 -0.99 -1.05 0.98", "Ga 46 (4 O) 2.70 19.3 31.1 31.3 32.3 0.82", "O 133 (InGa2) 2.74 4.69 5.14 4.74 5.33 0.38", "O 117 (Ga2Zn2) 2.84 2.23 2.39 2.27 2.49 0.66", "O 140 (Ga2Zn) 2.95 -5.70 -5.22 -4.80 -5.48 0.73", "O 105 (InZn2) 3.00 4.42 4.77 4.23 5.02 0.25", "O 93 (InZn2) 3.07 3.57 3.90 3.44 4.12 0.60", "Zn 49 (4 O) 3.09 42.4 39.2 39.9 40.0 0.59", "O 144 (InGa2) 3.45 6.12 5.74 5.33 5.95 0.41", "Zn 51 (4 O) 3.59 13.3 -16.4 -16.6 -17.0 0.74", "Zn 57 (4 O) 3.62 29.7 32.8 33.0 33.4 0.10"]}, "run_times": ["r²SCAN ground state, with core levels and field gradients, in VASP, 2 runs (168 atoms): 742 to 925 s each on 16 vCPUs (AMD EPYC, Intel Xeon).", "LAK ground state, with core levels and field gradients, in VASP (168 atoms): 664 s on 16 vCPUs (Intel Xeon).", "HSE06 ground state, with core levels and field gradients, in VASP (168 atoms): 2,850 s on 16 vCPUs (AMD EPYC)."]}